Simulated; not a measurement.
{"film": "amorphous InGaZnO₄ (cooled at 3 K/ps)", "defect": "an added H₂ molecule", "series": "H₂ molecules in amorphous InGaZnO₄ (cooled at 3 K/ps), from site to site", "method": "Plane-wave PAW DFT in our DFT code, at the one k-point (¼, ¼, ¼) and at the film's own fixed lattice. r²SCAN found the structures, with the middle of a smooth cutoff at 330 eV in the searches and then at 540 eV. HSE06, DD-PBE0 and HISS are single points at those structures, at 510 eV. DD-PBE0 has 1/ε∞ = 0.275 of exact exchange, by the film's calculated ε∞, and HISS is a double range-separated hybrid. An even number of electrons was relaxed without spin, and then tested for a lower magnetic state in r²SCAN, but in the hybrids only at saddles with a narrow gap. \"HSE06, relaxed\" is no single point, but has each structure converged again in HSE06. At each charge DFT relaxed starting structures about the site, and for a full shell that stayed there a learned potential proposed more. The lowest form at the site was taken, which needn't be the lowest in the cell. Where hops were searched, it then settled, step by step, into any lower minimum that it reaches with its electrons kept, either over less than 0.2 eV or, if that minimum is no hop away, by a way no higher than its lowest hop. Values are for the settled form unless they say otherwise. Only intact H₂ was searched, and a split pair may lie lower. Its turning is treated as a harmonic vibration, which is crude in a wide void. A formation energy has the Fermi level at the conduction edge, counts O from ½O₂ and H from ½H₂ at rest, and has Kumagai and Oba's correction for a charge's images. A level (q/q′) is the Fermi level at which those charges tie. Levels are counted from the same method's conduction edge in the perfect cell, with its atoms at rest, so a negative one is in the gap and a positive one in the band. That edge is at Γ, from a 2×2×2 mesh. Electrons that spread over more than a quarter of the atoms are the band's, and give no value. Atoms' shares and charges, lengths and harmonic wavenumbers are r²SCAN's. A free energy adds the ideal gas and three modes for each atom that comes or goes, and no other change in the film's vibrations or edges. To see whether the glass itself had relaxed, each full shell's form was undone, with any missing O put back in the best of up to 25 holes. A form one hop away wasn't, and may include such a gain. It's the end of one of the lowest few hops, and others may end lower. In, Ga and Zn count as bonded to O within 2.65, 2.35 and 2.5 Å, and to H within 2.45, 2.2 and 2.25. A bond to O is broken or made if it passes that by 0.15 Å on both sides. Coordinates are in Å from the O, the vacant site, the H or the middle of two H.", "film's_making": "The film is modelled by 8 cubic, periodic and stoichiometric cells of 168 atoms, with no surface and no hydrogen of their own. A learned potential cooled each from a melt, at 3 K/ps from 1,900 to 700 K, at no pressure. r²SCAN relaxed the cells to zero pressure, though a cube keeps a shear stress of about 1 GPa, and aged them: it put a vacancy (neutral, and +2) or a proton at each O, or a hydride beside each metal atom, relaxed, undid that and relaxed again, and kept any form that was over 0.04 eV lower with no O–O or metal–metal bond. A wider search can still find lower ones. A sputtered or ALD film isn't made so, and its structure may differ.", "known_errors": "At 34 sites r²SCAN's search was repeated with twice the effort and another seed. Of their 60 forms, 49 kept their energy within 0.05 eV. Seven came out lower, by up to 0.4 eV (about 30% of r²SCAN's gap), and four higher, by up to 0.75. Forms in five compositions were relaxed again in cells eight times as large, in r²SCAN at the lower cutoff and with no new search. Some bare vacancies then gave their electrons to the band, and fell by 0.4 to 1.5 eV (30% of r²SCAN's gap or more), so the small cell can hold forms that a film wouldn't. They were all three neutral ones whose filled level lay within 0.3 eV of the conduction edge, three of 13 from there to 0.7, and seven of nine at +1 within 0.6, but none of 13 deeper forms. With electrons kept at the defect, 39 levels moved by 0.05 eV (root mean square; 4% of that gap), and 81 formation energies by 0.06, but 20 others, in which more than five atoms move over 0.5 Å, by 0.18 (15%). At the same structures, 16 r²SCAN levels differed in VASP by 0.04 eV, and 40 formation energies by 0.07 (root mean squares; 3 and 5% of the gap). From each method's conduction edge, 29 levels lay on average 0.57 eV higher in r²SCAN than in the RPA with G₀W₀'s edge, and 0.40 higher in HSE06 (19 and 14% of G₀W₀'s gap). DD-PBE0's and HISS's differed from the RPA's by 2 and 5% of it (root mean squares), though their gaps are 17% wider.", "lab_check": "We found no measured energy of H₂ in such a film, so that is unchecked. In crystalline ZnO, r²SCAN's harmonic H–H stretch was 1.4% under the one that measured lines imply.", "cell": {"atoms": "In24 Ga24 Zn24 O96", "side_Å": 12.9, "film's_density_g/cm³": 5.88}, "site": "cell 7, site 129, an O that was chosen beside its cell's widest void", "cell's_gap_eV": {"r²SCAN": 1.55, "HSE06": 2.64, "DD-PBE0": 3.58, "HISS": 3.56, "HSE06, relaxed": 2.7}, "charges": [{"charge": "0", "starting_structures": "33, of which 6 went to another place or bonding", "hydrogen_is": "H₂", "hydrogen": [{"nearest_O_Å": 2.449, "other_H_Å": 0.744, "Bader_charge_e": -0.04}, {"nearest_O_Å": 2.419, "other_H_Å": 0.744, "Bader_charge_e": 0.02}], "from_the_chosen_site_Å": 2.51, "film's_change": {"furthest_move": "O by 0.07 Å"}, "atoms_within_3.5_Å_xyz": "H -0.18 -0.11 -0.30; H 0.18 0.11 0.30; O 2.58 0.15 -0.12; Ga 2.05 -1.45 -0.83; O 0.57 -1.75 -1.97; O -2.38 0.45 1.19; O 0.59 -0.42 2.63; O -0.86 2.58 -0.74; O -1.93 -2.15 0.43; In -1.23 -1.25 2.37; O 0.26 0.84 -2.83; Ga -1.31 1.55 -2.18; O -2.39 0.08 -1.79; Zn -1.68 2.31 0.99; O 1.39 -2.68 0.37; Ga -3.00 -0.63 -0.18; In -0.27 -3.27 -0.81; O -0.29 2.50 2.40", "H's_wavenumbers_cm⁻¹": [4362, 551, 529, 380, 344, 274], "formation_energy_eV": {"r²SCAN": 0.19, "HSE06": 0.3, "DD-PBE0": 0.28, "HISS": 0.21, "HSE06, relaxed": 0.3}, "a_lower_form_one_hop_away": {"hop": "from H₂ to one H on metal and a hydroxyl", "barrier_in_r²SCAN_eV": 0.95, "formation_energy_eV": {"r²SCAN": 0.09, "HSE06": 0.16, "DD-PBE0": 0.15, "HISS": 0.17, "HSE06, relaxed": 0.17}}, "to_add_for_a_free_energy_eV": {"for its H, against 0.05 bar of H₂": {"100 °C": 0.6, "250 °C": 0.8, "400 °C": 1.01}}}], "note_on_the_runs": "A run of rough relaxations has up to four, with the time of all and the steps of the longest.", "run_times": ["rough r²SCAN relaxations of a search, in our DFT code, 11 runs (168 to 170 atoms): 60 to 636 s each on 8 vCPUs (AMD EPYC, Intel Xeon).", "relaxations with a learned potential, and not DFT (170 atoms): 7 s on one shared H100.", "r²SCAN relaxation and single point, in our DFT code, 2 runs (168 to 170 atoms): 175 to 303 s each on 8 vCPUs (AMD EPYC).", "single points in HSE06, DD-PBE0, HISS, with the search for lower states, in our DFT code, 2 runs (168 to 170 atoms): 42 to 48 s each on one H200.", "HSE06 relaxation and single point, in our DFT code, 2 runs (168 to 170 atoms): 31 to 33 s each on one H200.", "r²SCAN force constants by finite differences, in our DFT code (170 atoms): 383 s on 8 vCPUs (AMD EPYC).", "the molecule H₂ in each method, in our DFT code (2 atoms): 149 s on 8 vCPUs (AMD EPYC).", "single points in r²SCAN, HSE06, DD-PBE0, HISS, with the search for lower states, in our DFT code (168 atoms): 124 s on one H200.", "single points in HSE06, with the search for lower states, in our DFT code (168 atoms): 36 s on one H200."]}